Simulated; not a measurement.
{"formula": "MnPd3", "space_group": "Fm-3m", "property": "altermagnetism and spin splitting", "method": {"name": "r²SCAN", "program": "dft", "known_error": "Its classing of a given order agreed with a second analysis for all 137 antiferromagnets in our tests, so it is as sure as the calculated order and structure."}, "notes": ["In the calculated order, spins are opposed in half of the Mn–Mn pairs at 4.40 Å and in all at 6.23 Å. The real crystal's pattern can be another.", "The remaining notes are on the crystal's structure and ground state.", "r²SCAN can give a metal moments that are too large, or that the real one lacks, and can choose the wrong order."], "structure": {"cell": {"a": 6.225}, "sites": [["Mn", "4a", 0, 0, 0], ["Pd", "4b", 0.5, 0.5, 0.5], ["Pd", "8c", 0.25, 0.25, 0.25]], "relaxed_in": "r²SCAN", "starting_structure": "a calculated one from the Alexandria database"}, "values": {"is_altermagnet": false, "largest_spin_moment_within_a_sphere_μB": 4.23}, "measured": ["Measured on MnPd3 (long-period Cu3Au-type superlattice, I4/mmm): ordered moment 4.1 μB (powder, for Mn, neutron diffraction).", "Measured on MnPd3 (tetragonal, I4/mmm): ordered moment 4.1 μB (for Mn, 77 K)."], "ground_state": {"method": "r²SCAN", "program": "dft", "energy_above_hull_meV_per_atom": 70, "magnetic_order": "antiferromagnetic"}, "notes_on_the_results": {"notes": ["It isn't an altermagnet, since a translation takes one spin's atoms to the other's, which makes the two spins' bands the same at every k-point. None of the orders that were searched is one.", "The remaining notes are on the crystal's structure and ground state.", "The crystal lies 70 meV per atom above another structure of this formula, a measured one (COD 1523902) in space group I4/mmm."]}}